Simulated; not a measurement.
{"formula": "Ca5V3O12F", "space_group": "P6_3/m", "property": "effective masses", "method": {"name": "r²SCAN without spin–orbit coupling or phonons, as the bare bands' conductivity masses, averaged over each edge's carriers at 300 K", "program": "The DFT code and BoltzTraP2 26.3.1"}, "notes": ["A carrier's mass is the harmonic mean over directions.", "The distance to the next band is the least at one k-point, among the states within 0.1 eV of the edge.", "Coordinates of k are in the reciprocal axes of the conventional cell.", "The remaining notes are on the crystal's structure and ground state.", "In our tests on thirteen oxides of pentavalent V, the gap in r²SCAN was from 13% narrower than the measured one to 30% wider, and more often wider."], "caution": "Some of these results are doubtful; see the notes after them.", "structure": {"cell": {"a": 9.74, "c": 6.943}, "sites": [["Ca", "4f", "1/3", "2/3", 0.0018], ["Ca", "6h", 0.2437, 0.006, 0.25], ["V", "6h", 0.4002, 0.3711, 0.25], ["O", "6h", 0.1706, 0.6769, 0.25], ["O", "6h", 0.5281, 0.1329, 0.25], ["O", "12i", 0.0883, 0.3358, 0.5568], ["F", "2a", 0, 0, 0.25]], "relaxed_in": "r²SCAN", "starting_structure": "a calculated one from the Alexandria database"}, "values": {"electron_mass_mₑ": 12, "electron_masses_by_direction_mₑ": {"in the ab plane": 27, "along c": 5.6}, "electron_density_of_states_mass_mₑ": 14, "effective_density_of_conduction_states_at_300_K_per_cm3": 1.4e+21, "conduction_bottom_at": "near k = (0, 0, 0.36)", "distance_to_the_next_conduction_band_eV": 0.0, "hole_mass_mₑ": 13, "hole_masses_by_direction_mₑ": {"in the ab plane": 14, "along c": 10}, "hole_density_of_states_mass_mₑ": 15, "effective_density_of_valence_states_at_300_K_per_cm3": 1.5e+21, "valence_top_at": "H", "distance_to_the_next_valence_band_eV": 0.0}, "ground_state": {"method": "r²SCAN", "program": "dft", "energy_above_hull_meV_per_atom": 0, "magnetic_order": "none"}, "notes_on_the_results": {"notes": ["Two bands meet at the valence top, to within 5 meV."], "on_the_method": {"known_error": "We have no test on bands as narrow as its electrons' and holes', whose masses depend strongly on the functional, and whose real carriers often hop as small polarons."}}, "run_times": {"this_property": ["r²SCAN single point with band energies, 5 runs (42 atoms, 36 k-points): from 16 s (bands at 20 k-points) to 92 s (bands at 320 k-points) on 16 vCPUs (AMD EPYC), summing to 4.8 min.", "r²SCAN single point with band energies (42 atoms, 36 k-points, bands at 1 k-point): 80 s on 4 vCPUs (Intel Xeon).", "BoltzTraP2, band interpolation and Boltzmann transport (42 atoms, 23 bands, 175 irreducible k-points): 7 s on 4 vCPUs (Intel Xeon).", "Together these used 83 vCPU-minutes."]}}